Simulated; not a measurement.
{"property": "migration barrier of a dopant or an impurity", "host": "GeO2", "host_structure": "rutile", "guest": "Br", "defect": "interstitial Br", "charge": -1, "unpaired_electrons": 0, "choice_of_charge": "A rough first look in r²SCAN tried the charges +1 and −1. This one was taken as the usual ion. It needn't be the stable one at a given Fermi level.", "definition": "The highest point of the lowest path that was found on which the guest can travel without end in at least one direction, counted from the defect's lowest form (a form is a relaxed local minimum), at a fixed charge and spin. As for diffusion in equilibrium, the path needn't pass through that form, though a guest that starts there has to get out of it first. The guest may take a host atom's site while that atom stays beside it (within 3.3 Å for the lowest form, unless the path has a lower one, and about 4.7 Å on the way, or 0.3 Å more in the larger cell). It leaves out the energy to form the defect, and any trapping at others.", "method": "Plane-wave PAW DFT in our DFT code, on the host's r²SCAN lattice, with the supercell fixed and all atoms free. Forms were relaxed from many starts and joined by climbing-image elastic bands, in r²SCAN at 420 eV, in 96 sites with one mean-value k-point. The search then went on from its low forms and hops in 288 sites with one mean-value k-point. In all it took 149 relaxations and 149 bands in r²SCAN. r²SCAN's barrier is from single points on the deciding structures, at 520 eV with 2×2×2 k-points. HSE06's adds to each of those the change from r²SCAN to HSE06 in the 96-site cell, where both relaxed the forms and the bands. HSE06 had no search of its own. The barrier has no spin polarisation. Single points at 420 eV, with the searches' k-points, then tested the lowest form and the highest saddle against r²SCAN's triplet and, if that lay under 2.5 eV above, against a start with opposite spins. Warnings about magnetism can come from those. A charged cell has a uniform background, and no correction, which would nearly cancel in a barrier. There is no zero-point, thermal, spin–orbit or added dispersion term.", "known_errors": "Against measured barriers of interstitials, r²SCAN missed 13 in covalent semiconductors, mostly silicon, by 0.11 eV on average (at worst 0.75 too low); 5 of H, Li and He in TiO₂, SnO₂ and In₂O₃ by 0.42 eV on average (at worst 1.15 too low); and 10 loosely measured ones, most in nitrides, by 0.43 eV on average (at worst 1.15 too low). HSE06 did about as well. None was of a halogen or in HfO₂, ZrO₂ or Al₂O₃, and a measured barrier can include trapping or be along a harder direction. The search can miss a lower form or path. A second one, with other random starts and twice the effort, moved 3 of 97 barriers by over 0.1 eV. VASP, on the same structures, came within 0.02 eV of 18 r²SCAN barriers of closed-shell defects in hosts with a gap, on average, and 0.11 at worst.", "migration_barrier_eV": {"r2SCAN": 1.07, "HSE06": 1.04}, "r2SCAN_barrier_is_for_travel": "in all three dimensions", "directions": {"about": "These are r²SCAN's as relaxed, and those by extent count from form A. Directions and planes are in the conventional cell, and stand for their equivalents, which together may span more dimensions than one path does. All but the lowest had a lighter search, and so are upper bounds.", "r2SCAN_barriers_by_extent_of_travel_eV": {"in all three dimensions": 1.07}, "if_it_never_rests_on_a_host_site": {"r2SCAN_barrier_eV": 0.47, "from_a_form_whose_r2SCAN_energy_is_eV": 0.59, "which_is": "Br 0.9 Å from a site of O, with a displaced O atom 2.3 Å from it. Nearest to the guest are 3 Ge at 2.25 to 2.40 Å, 6 O at 2.34 to 2.53 Å and 1 Ge at 2.81 Å."}}, "path": {"about": "Structures and energies here are r²SCAN's as relaxed, before the final single points, and energies count from form A. A letter stands for all of a form's copies by symmetry, and a hop may be taken either way. Up to five of the lowest forms are listed, with those on the path. Other atoms than those named may lie well off their sites.", "forms": {"A": {"r2SCAN_energy_eV": 0.0, "is": "Br 0.3 Å from a site of O, with a displaced O atom 4.0 Å from it. Nearest to the guest are 3 Ge at 2.26 to 2.37 Å and 7 O at 2.47 to 2.75 Å."}, "B": {"r2SCAN_energy_eV": 0.24, "is": "Br 0.6 Å from a site of O, with a displaced O atom 4.0 Å from it. Nearest to the guest are 3 Ge at 2.25 to 2.41 Å and 7 O at 2.48 to 2.69 Å."}, "C": {"r2SCAN_energy_eV": 0.3, "is": "Br on a site of O, with a displaced O atom 3.1 Å from it. Nearest to the guest are 3 Ge at 2.27 to 2.29 Å and 7 O at 2.56 to 2.78 Å."}, "D": {"r2SCAN_energy_eV": 0.38, "is": "Br 0.4 Å from a site of O, with a displaced O atom 2.8 Å from it. Nearest to the guest are 2 Ge at 2.28 to 2.32 Å, 6 O at 2.52 to 2.81 Å and 1 Ge at 2.55 Å."}, "E": {"r2SCAN_energy_eV": 0.49, "is": "Br 0.5 Å from a site of O, with a displaced O atom 3.7 Å from it. Nearest to the guest are 2 Ge at 2.28 to 2.31 Å, 8 O at 2.47 to 2.82 Å and 1 Ge at 2.64 Å."}, "F": {"r2SCAN_energy_eV": 0.52, "is": "Br 0.3 Å from a site of O, with a displaced O atom 3.3 Å from it. Nearest to the guest are 3 Ge at 2.29 Å and 7 O at 2.57 to 2.85 Å."}, "G": {"r2SCAN_energy_eV": 0.55, "is": "Br on a site of O, with a displaced O atom 2.9 Å from it. Nearest to the guest are 3 Ge at 2.26 to 2.27 Å and 8 O at 2.74 to 2.76 Å."}, "H": {"r2SCAN_energy_eV": 0.59, "is": "Br 0.9 Å from a site of O, with a displaced O atom 2.3 Å from it. Nearest to the guest are 3 Ge at 2.25 to 2.40 Å, 6 O at 2.34 to 2.53 Å and 1 Ge at 2.81 Å."}, "I": {"r2SCAN_energy_eV": 0.67, "is": "Br 0.6 Å from a site of O, with a displaced O atom 2.6 Å from it. Nearest to the guest are 3 Ge at 2.34 to 2.43 Å and 8 O at 2.44 to 2.87 Å."}, "J": {"r2SCAN_energy_eV": 0.82, "is": "Br between the sites. Nearest to the guest are 2 Ge at 2.24 to 2.29 Å, 5 O at 2.30 to 2.57 Å and 2 Ge at 2.75 to 2.78 Å."}, "K": {"r2SCAN_energy_eV": 0.9, "is": "Br 0.4 Å from a site of O, with a displaced O atom 2.6 Å from it. Nearest to the guest are 3 Ge at 2.25 to 2.28 Å and 7 O at 2.57 to 2.81 Å."}}, "hops": [{"hop": 1, "between": ["C", "A"], "largest_moves": "O by 1.0 Å and O by 0.9 Å", "r2SCAN_energies_along_it_eV": [0.3, 0.51, 0.27, 0.09, 0.0]}, {"hop": 2, "between": ["E", "A"], "largest_moves": "O by 1.2 Å", "r2SCAN_energies_along_it_eV": [0.49, 0.72, 0.54, 0.16, 0.0]}, {"hop": 3, "between": ["I", "E"], "largest_moves": "O by 0.9 Å and O by 0.8 Å", "r2SCAN_energies_along_it_eV": [0.67, 0.7, 0.67, 0.53, 0.49]}, {"hop": 4, "between": ["I", "K"], "largest_moves": "Ge by 0.9 Å", "r2SCAN_energies_along_it_eV": [0.67, 0.71, 0.87, 1.04, 0.9]}, {"hop": 5, "between": ["B", "K"], "largest_moves": "O by 1.0 Å and O by 0.8 Å", "r2SCAN_energies_along_it_eV": [0.24, 0.52, 1.04, 0.94, 0.9]}, {"hop": 6, "between": ["H", "B"], "largest_moves": "O by 0.8 Å and O by 0.7 Å", "r2SCAN_energies_along_it_eV": [0.59, 0.62, 0.51, 0.32, 0.24]}, {"hop": 7, "between": ["J", "H"], "largest_moves": "O by 1.0 Å and Br by 0.8 Å", "r2SCAN_energies_along_it_eV": [0.82, 1.01, 0.96, 0.74, 0.59]}, {"hop": 8, "between": ["J", "J"], "largest_moves": "O by 0.8 Å and Br by 0.7 Å", "r2SCAN_energies_along_it_eV": [0.82, 1.07, 1.01, 0.94, 0.82], "is_the_highest": true}], "a_sequence_of_hops_that_repeats": [1, 2, 3, 4, 5, 6, 7, 8, 7, 6, 5, 4, 3, 2, 1], "at_the_highest_saddle": "Nearest to the guest are 3 Ge at 2.24 to 2.53 Å, 4 O at 2.31 to 2.42 Å, 3 O at 2.67 to 2.80 Å and 1 Ge at 2.74 Å."}, "r2SCAN_as_relaxed_by_sites_in_the_supercell_eV": {"96": 0.82, "288": 1.07, "96, for the larger cell's form and saddle": 1.09}, "structures": {"about": "The cells are the host's r²SCAN ones. The atoms are those within 4.5 Å of the guest, in Å from it, as r²SCAN relaxed them. The saddle needn't lie beside the lowest form.", "space_group": "P4_2/mnm (136)", "conventional_cell_ang": [[4.41, 0.0, 0.0], [0.0, 4.41, 0.0], [0.0, 0.0, 2.87]], "supercell_ang": [[8.821, 8.821, 8.609], [8.821, -8.821, -8.609], [-8.821, 8.821, -8.609]], "lowest_form": ["Br 0.00 0.00 0.00", "Ge -0.96 -1.32 1.57", "Ge -0.94 -1.32 -1.58", "Ge 1.96 1.33 -0.11", "O 0.29 1.81 1.65", "O 0.69 2.00 -1.50", "O 2.14 0.00 -1.56", "O -1.72 -2.08 -0.01", "O -2.27 0.11 -1.48", "O -2.27 0.13 1.48", "O 2.33 0.28 1.43", "O -1.68 2.37 -0.01", "O 0.01 -0.40 2.91", "O -0.04 -0.33 -2.94", "O 0.49 -2.55 1.43", "O 0.49 -2.55 -1.48", "Ge -3.06 1.03 0.00", "Ge 1.35 1.09 2.87", "O 2.71 -2.01 -0.01", "Ge 1.40 1.02 -2.92", "Ge -0.78 3.24 -1.43", "O 2.08 2.92 0.58", "Ge -0.82 3.22 1.47", "Ge 1.38 -3.38 -0.01", "O 3.54 1.70 -0.69", "O -1.74 -2.10 2.96", "O -1.74 -2.09 -2.97", "Ge 3.60 -1.15 1.42", "Ge 3.59 -1.17 -1.48", "O -1.65 2.36 -2.86", "O -0.02 4.14 0.02", "O -1.79 2.45 2.92", "Ge -3.04 1.04 -2.88", "Ge -3.05 1.05 2.89", "O -4.40 -0.32 0.00", "O 2.72 -2.00 2.85"], "highest_saddle": ["Br 0.00 0.00 0.00", "Ge -0.17 2.12 0.71", "O 1.95 0.92 0.82", "O 0.84 -2.00 -0.80", "O -1.53 1.44 -1.15", "Ge 2.29 -0.15 -0.74", "O -1.73 -1.51 0.77", "Ge -2.37 -0.26 -0.84", "O -1.05 1.11 2.19", "O 1.32 0.63 -2.25", "Ge -0.13 -2.65 0.67", "O 0.78 -1.69 2.09", "O -1.47 -1.18 -2.23", "Ge -0.20 1.95 -2.25", "O 0.71 2.80 -0.79", "Ge 2.23 -0.28 2.11", "Ge -2.33 -0.37 2.10", "O -3.16 0.53 0.66", "O 3.00 -1.22 0.65", "Ge -0.10 -2.59 -2.21", "O 0.72 2.82 2.13", "O -1.00 -3.47 -0.79", "O -1.50 3.34 0.67", "O 1.28 0.56 3.53", "O 2.98 -1.13 -2.19", "O 3.65 1.06 -0.83", "O -0.98 1.05 -3.70", "O -1.45 -1.19 3.54", "Ge -0.12 1.88 3.55", "O 0.76 -1.67 -3.63", "O -3.36 0.41 -2.30", "O -3.69 -1.67 -0.79", "O -0.90 -3.48 2.14", "O 1.26 -3.95 0.68", "Ge 2.10 -0.29 -3.63", "Ge -0.06 -2.51 3.52", "Ge -2.32 -0.32 -3.67", "O -1.39 3.46 -2.28", "O 3.72 0.97 2.21", "O 3.01 3.27 0.67"]}, "warnings_in_any_run_including_those_set_aside": {"cutoff_below_recommended": "The cutoff of 420 eV is below the recommended 500 eV.", "neb_end_point": "The first end point is at least 0.304 eV higher than another geometry on the same side of the energy maximum, so the barrier from this end point is underestimated.", "barrier_in_doubt": "The path is highest at an end point, so it has no barrier, to the accuracy of force_tolerance.", "lost_moment": "An atom or the cell lost its initial magnetic moment."}, "run_times": ["a first look at one charge, with several r²SCAN relaxations side by side, in our DFT code (97 atoms): 263 s on 16 vCPUs (AMD EPYC).", "a stretch of the search, which is many r²SCAN relaxations and elastic bands, in our DFT code, 5 runs (97 to 289 atoms): 4,380 to 6,445 s each on 16 vCPUs (AMD EPYC).", "r²SCAN single point, in our DFT code, 2 runs (97 atoms): 17 to 19 s each on 16 vCPUs (AMD EPYC).", "r²SCAN single point, at the higher cutoff and on the finer mesh, in our DFT code, 4 runs (289 atoms): 353 to 392 s each on 16 vCPUs (AMD EPYC).", "relaxations in r²SCAN and then in HSE06, in our DFT code (97 atoms): 89 s on 16 vCPUs (AMD EPYC).", "elastic bands in r²SCAN and then in HSE06, with their ends' relaxations, in our DFT code, 3 runs (97 atoms): 410 to 558 s each on 16 vCPUs (AMD EPYC).", "HSE06 single point, in our DFT code (97 atoms): 75 s on 16 vCPUs (AMD EPYC).", "r²SCAN single points that test a closed shell against spin-polarised states, in our DFT code (289 atoms): 708 s on 16 vCPUs (AMD EPYC).", "r²SCAN and HSE06 single points that test a closed shell against spin-polarised states, in our DFT code, 2 runs (97 atoms): 210 to 228 s each on 16 vCPUs (AMD EPYC)."]}